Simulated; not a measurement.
{"formula": "CoC6O2N6H8", "space_group": "C2/m", "property": "Bader charges", "method": {"name": "r²SCAN+rVV10, with Bader's analysis of the density", "program": "our DFT code", "known_error": "In our tests on over 100 crystals, our DFT code's and VASP's mean charges of an element differed by 0.01 e in the median, and by about 0.3 e at most, in perchlorates, where our DFT code's match a calculation with all the electrons."}, "notes": ["Sites are numbered by element in the order of the structure's list, and are given only where an element's atoms differ by 0.05 e or more.", "A Bader charge is not an oxidation state: in a salt it's usually smaller, and in an alloy it also counts how the atoms share the space.", "Our own script averages the atoms' charges, and gives any maximum of the density on a bond between two like atoms of a non-metal or metalloid to those atoms.", "The remaining notes are on the crystal's structure and ground state.", "Without a U, the gap in r²SCAN+rVV10 of a compound with moments on an open d shell can be several times too narrow.", "r²SCAN+rVV10 can choose the wrong magnetic order, or give one to a crystal that really has none."], "caution": "The crystal's structure or ground state is in some doubt; see the notes after the results.", "values": {"mean_charges_e": {"Co": 1.49, "C": 1.32, "O": -1.19, "N": -1.43, "H": 0.2}, "charges_of_unlike_sites_e": {"C1": 0.44, "C2": 1.75, "N1": -1.5, "N2": -1.39, "H1": 0.08, "H2": 0.63, "H3": 0.04}, "mean_basin_volumes_Å3": {"Co": 8.7, "C": 8.3, "O": 13.8, "N": 18.2, "H": 5.3}}, "structure": {"cell": {"a": 11.84, "b": 7.31, "c": 6.358, "beta": 120}, "sites": [["Co", "2a", 0, 0, 0], ["C", "4i", 0.23, 0, 0.8824], ["C", "8j", 0.0838, 0.3456, 0.3516], ["O", "4i", 0.1853, 0, 0.0535], ["N", "4i", 0.3763, 0, 0.5326], ["N", "8j", 0.0533, 0.2012, 0.2634], ["H", "4i", 0.1444, 0, 0.7016], ["H", "4i", 0.2581, 0, 0.222], ["H", "8j", 0.2119, 0.3774, 0.0946]], "relaxed_in": "r²SCAN+rVV10", "starting_structure": "a measured one from the Crystallography Open Database"}, "ground_state": {"method": "r²SCAN+rVV10", "program": "our DFT code", "energy_above_hull_meV_per_atom": 290, "magnetic_order": "ferromagnetic", "kind_of_order_is_decided_in_this_method": false}, "notes_on_the_results": {"notes": ["The remaining notes are on the crystal's structure and ground state.", "Its volume ends 6% smaller than in the measured structure from which it began. The calculation leaves out thermal and zero-point expansion.", "The magnetic order is undecided, since the lowest states are too close to rank with confidence.", "The gap depends on the order: in r²SCAN+rVV10 and on the same k-points, another state, with opposed spins and no net moment, has a gap that is 0.27 eV wider."]}, "run_times": {"this_property": ["Our DFT code, r²SCAN+rVV10 single point with Bader charges (23 atoms, 180 k-points, spin-polarised): 30 s on 16 vCPUs (AMD EPYC)."]}}